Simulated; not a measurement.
{"subject": "Diffusion of one Cr adatom on bare InAs(110)", "series": ["Adatoms on bare InAs(110), in which the adatom changes", "Cr adatoms on bare faces of compounds and semiconductors, in which the substrate changes"], "substrate": "The cell has In₃₀As₃₀ and one adatom, in 12.90 × 12.16 Å at 90°, and is 24.6 Å high. The slab was cut from the bulk crystal, with 5 atomic layers and a bare, relaxed back. The lowest 2 are held. Its lattice constants are r²SCAN+rVV10's. The clean slab was relaxed in each semilocal method, also from one random shake, which found nothing lower by over 0.02 eV.", "method": {"r²SCAN+rVV10": "Plane-wave PAW in the DFT code, with a cutoff of 510 eV (the middle of a smooth one), 2 × 2 k-points shifted off Γ, Gaussian smearing of 0.01 eV extrapolated to zero, and a dipole correction. Spin is collinear, with a free moment. Each site and saddle is converged to 0.03 eV/Å on DFT's own forces, and each saddle's DFT curvature along its path is negative or nearly zero, unless a doubt says otherwise. Forces had an SCF tolerance of 1e-6 eV an atom, which is looser than the default. Each energy had the default, and the program's search for lower electronic states.", "rev-vdW-DF2": "Converged in the same way in the same cell, with a cutoff of 420 eV. Its points began at r²SCAN+rVV10's, and it had no search of its own for other sites or paths.", "PBEsol": "Converged in the same way in the same cell, with a cutoff of 420 eV. r²SCAN+rVV10's points didn't give its barriers, so it had a search of its own, from those paths.", "HSE06+D3(BJ)": "Single points on r²SCAN+rVV10's structures, at 420 eV, with the search for lower electronic states. D3 has its published weights, under which its coefficients can jump along a path, so the barriers are HSE06's without it. Only each route's highest saddle was repeated.", "search": "The learned potential PET-OMat-S v1.0.0, corrected to this case's 145 r²SCAN+rVV10 points, proposed the structures. From 16 unlike places it found 7 sites and traced 17 paths between sites. Exchange with the surface's atoms isn't covered. Every energy here is DFT's, but which sites a saddle joins, and the stability of each point in other directions, rest on that corrected potential. Its last rounds also let routes stop at minima beneath the surface that lie above the lowest site, and those then count among its sites.", "left_out": "The energies have no zero-point or thermal part, and no spin–orbit coupling. The cell is neutral, and the surface has no defects but those named."}, "known_errors": ["Against 87 measured barriers on flat faces, mostly of metals, r²SCAN+rVV10's median error is 26% (0.08 eV), more often too high than too low, which misses our mark of 20%. Between cases that share an adatom or a substrate and differ by over 0.1 eV, it has the right order in 169 of 186 pairs, with a mean error of 47% of the mean difference. The measurements have errors too, and those of different laboratories sometimes differ severalfold. Only 9 of them aren't on metals (Ge(001), Si(001), TiO2(110), graphene), and there the median error is 31% (0.09 eV), or 26% in PBEsol.", "Against 26 measured adsorption energies of metal atoms, nearly all on metals, r²SCAN+rVV10's median error is 26% (0.53 eV; always guessing the measured median gives 15%), and it binds too strongly in 21. That misses our mark of 10%.", "A harder search from other starts, begun on another potential, was made for 19 random cases of this sort (4 slower ones, on the less symmetric faces above all, had not ended, and may do worse). It changed 1 of 18 barriers by over 0.03 eV (+0.12 eV), and 3 more had a value in only one of the searches. Rearranged structures are only met by chance, and it met one over 0.1 eV below the usual search's lowest in 4 of those cases. In one its lowest site was 0.1 eV (3%) lower.", "Thicker or wider slabs of this sort weren't tried with an adatom."], "meanings": "An adsorption energy is from the clean slab and the free atom, and is negative where the atom binds. A barrier for hopping is the highest saddle on the lowest route that was found from the adatom's lowest site to a copy of it, less that site's energy. A structure counts as rearranged, and not as a site, if an atom of the slab has left its place, or if the adatom lies over 2 Å below where it would touch the slab from above (by covalent radii).", "doubts": ["Some of these results are doubtful; see the notes after them."], "energies_eV": {"barrier for hopping, in the easiest direction": {"r²SCAN+rVV10": 0.38, "rev-vdW-DF2": 0.436, "PBEsol": 0.473, "HSE06": 0.279}, "barrier for hopping, in any other direction": {"r²SCAN+rVV10": 0.634, "rev-vdW-DF2": 0.436, "PBEsol": 0.569, "HSE06": 0.703}, "adsorption energy": {"r²SCAN+rVV10": -2.194, "rev-vdW-DF2": -2.336, "PBEsol": -2.582, "HSE06+D3(BJ)": -2.09}, "adsorption energy in the rearranged structure": {"r²SCAN+rVV10": -2.367}}, "agreement_between_methods": ["The barrier for hopping spans 0.194 eV among these 4 methods, or 49% of their mean size.", "The adsorption energy spans 0.492 eV among these 4 methods, or 21% of their mean size.", "They agree on the sign of each energy that more than one of them gives."], "routes_in_r²SCAN+rVV10": {"barrier for hopping, in the easiest direction": "The route runs along the [1-10] chains. On the corrected potential the route has 3 moves, of 2.6, 2.6 and 0.2 Å, and advances by (-4.3, 0.0) Å. A move of under 0.3 Å is the surface's own rearrangement, such as a dimer's flip.", "barrier for hopping, in any other direction": "The route runs across the [1-10] chains. On the corrected potential the route has 6 moves, of 2.0, 0.2, 0.3, 4.1, 0.5 and 2.6 Å, and advances by (4.3, 6.1) Å. It stops at a minimum beneath the surface. A move of under 0.3 Å is the surface's own rearrangement, such as a dimer's flip."}, "sites_and_saddles_in_r²SCAN+rVV10": {"lowest site": {"nearest_neighbours_A": "1 In at 2.70, 1 As at 2.72, 1 As at 2.79, 1 As at 2.86, 1 In at 2.87, 1 As at 2.88, 1 In at 2.94", "height_over_the_clean_slab's_outermost_atom_A": -0.54, "most_displaced_atom_of_the_slab": "In, by 0.99 Å, with its neighbours 1 As at 2.63, 1 Cr at 2.70, 2 As at 2.85 Å", "adatom's_Bader_charge_e": 0.75, "adatom's_Hirshfeld_moment_muB": 4.04, "cell's_moment_muB": 4.0, "highest_filled_and_lowest_empty_level_at_the_sampled_k_points_from_the_vacuum_eV": {"r²SCAN+rVV10": [-4.76, -3.88], "HSE06+D3(BJ)": [-4.82, -3.67]}, "atoms_around_the_adatom_A": "Cr 0.00 0.00 0.00; In 2.37 1.16 0.60; As -0.06 2.67 0.54; As 2.06 -0.21 -1.88; As -2.15 -0.28 -1.86; In 0.03 -1.91 -2.14; As -0.06 -2.85 0.37; In -2.39 1.71 -0.08"}, "saddle of the hop in the easiest direction": {"energy_over_the_lowest_site_eV": 0.38, "nearest_neighbours_A": "1 As at 2.57, 1 As at 2.58, 1 In at 2.68, 1 In at 2.88", "height_over_the_clean_slab's_outermost_atom_A": -0.15, "most_displaced_atom_of_the_slab": "In, by 0.77 Å", "adatom's_Bader_charge_e": 0.7, "adatom's_Hirshfeld_moment_muB": 4.16, "cell's_moment_muB": 4.0, "highest_filled_and_lowest_empty_level_at_the_sampled_k_points_from_the_vacuum_eV": {"r²SCAN+rVV10": [-4.64, -3.96], "HSE06+D3(BJ)": [-4.68, -3.73]}, "adatom's_rough_share_of_the_motion_along_the_path": 0.82, "atoms_around_the_adatom_A": "Cr 0.00 0.00 0.00; As 1.23 0.44 -2.22; As -0.87 -2.42 -0.01; In 1.49 2.22 0.14; In -0.90 -1.18 -2.47; As -0.82 3.68 0.21; In -2.92 2.37 -0.53; As -3.02 0.40 -2.28; In 1.34 -3.72 -0.60; In 3.36 -1.11 -2.19; As 3.42 -2.38 0.16"}, "saddle of the hop in another direction": {"energy_over_the_lowest_site_eV": 0.634, "place": "beneath the surface", "nearest_neighbours_A": "2 As at 2.54, 1 As at 2.65, 1 In at 2.76, 1 In at 2.77, 1 In at 3.08", "height_over_the_clean_slab's_outermost_atom_A": -2.23, "most_displaced_atom_of_the_slab": "In, by 1.41 Å, with its neighbours 1 As at 2.82, 1 As at 2.87, 1 As at 2.91, 1 Cr at 3.08 Å", "adatom's_Bader_charge_e": 0.76, "adatom's_Hirshfeld_moment_muB": 3.89, "cell's_moment_muB": 4.0, "highest_filled_and_lowest_empty_level_at_the_sampled_k_points_from_the_vacuum_eV": {"r²SCAN+rVV10": [-4.91, -4.56], "HSE06+D3(BJ)": [-5.11, -4.39]}, "adatom's_rough_share_of_the_motion_along_the_path": 0.51, "atoms_around_the_adatom_A": "Cr 0.00 0.00 0.00; As 0.85 -2.40 -0.01; As -1.20 0.67 2.14; As -1.26 0.64 -2.24; In 0.98 -0.98 -2.39; In -1.43 2.37 0.00; In 0.86 -1.31 2.65; In 2.89 1.99 -0.05; As 2.81 0.69 2.21; As 0.84 3.69 -0.16; In -3.47 -0.45 1.53; As 3.07 0.63 -2.35; In -1.27 -3.96 -0.12"}, "other site 1": {"energy_over_the_lowest_site_eV": 0.243, "nearest_neighbours_A": "2 As at 2.69, 1 As at 2.81, 1 In at 2.93, 1 In at 3.27, 2 In at 3.33", "height_over_the_clean_slab's_outermost_atom_A": 0.13, "most_displaced_atom_of_the_slab": "In, by 0.40 Å", "adatom's_Bader_charge_e": 0.58, "adatom's_Hirshfeld_moment_muB": 4.61, "cell's_moment_muB": 6.0, "highest_filled_and_lowest_empty_level_at_the_sampled_k_points_from_the_vacuum_eV": {"r²SCAN+rVV10": [-4.29, -3.84]}, "atoms_around_the_adatom_A": "Cr 0.00 0.00 0.00; As -2.07 -1.71 -0.16; As 2.07 -1.71 -0.16; As 0.00 1.15 -2.56; In 0.00 2.89 -0.50; In 0.00 -3.15 -0.88; In -2.13 -0.41 -2.53; In 2.13 -0.42 -2.53"}, "other site 2": {"energy_over_the_lowest_site_eV": 0.368, "nearest_neighbours_A": "1 As at 2.57, 2 As at 2.58, 2 In at 3.04, 1 In at 3.20", "height_over_the_clean_slab's_outermost_atom_A": -0.3, "most_displaced_atom_of_the_slab": "In, by 0.85 Å", "adatom's_Bader_charge_e": 0.72, "adatom's_Hirshfeld_moment_muB": 4.18, "cell's_moment_muB": 4.0, "highest_filled_and_lowest_empty_level_at_the_sampled_k_points_from_the_vacuum_eV": {"r²SCAN+rVV10": [-4.6, -4.05]}, "atoms_around_the_adatom_A": "Cr 0.00 0.00 0.00; As 0.00 1.26 -2.24; As -2.04 -1.56 0.30; As 2.04 -1.56 0.30; In -2.17 -0.32 -2.10; In 2.17 -0.32 -2.10; In 0.00 3.18 -0.38; In 0.00 -3.37 0.20"}, "rearranged structure": {"energy_over_the_lowest_site_eV": -0.172, "nearest_neighbours_A": "2 As at 2.46, 1 As at 2.49, 1 In at 2.94", "height_over_the_clean_slab's_outermost_atom_A": -0.65, "most_displaced_atom_of_the_slab": "In, by 3.03 Å, with its neighbours 1 Cr at 2.94, 2 As at 3.09, 1 As at 3.19 Å", "adatom's_Bader_charge_e": 0.83, "adatom's_Hirshfeld_moment_muB": 3.73, "cell's_moment_muB": 4.0, "highest_filled_and_lowest_empty_level_at_the_sampled_k_points_from_the_vacuum_eV": {"r²SCAN+rVV10": [-4.64, -3.9]}, "atoms_around_the_adatom_A": "Cr 0.00 0.00 0.00; As -2.12 1.10 0.60; As 2.12 1.10 0.60; As 0.00 -1.80 -1.71; In 0.00 -2.60 1.37; In 2.15 2.51 -1.60; In -2.15 2.51 -1.60; In 0.00 -0.35 -3.92"}}, "in_the_other_searches": {"PBEsol": {"lowest site": {"nearest_neighbours_A": "1 As at 2.66, 1 In at 2.68, 1 As at 2.71, 1 As at 2.77, 1 In at 2.84, 1 As at 2.84, 1 In at 2.92", "size_of_the_adatom's_moment_muB": 3.71}, "saddle of the easiest hop": {"nearest_neighbours_A": "1 As at 2.49, 1 As at 2.53, 1 In at 2.66, 1 In at 2.82", "size_of_the_adatom's_moment_muB": 3.91}}}, "clean_surface": {"band_edges_on_a_Γ_centred_2x2_mesh_from_the_vacuum_eV": {"r²SCAN+rVV10": [-5.1, -4.14], "HSE06+D3(BJ)": [-5.23, -3.97]}, "the_same_at_the_k_points_of_the_adatom's_runs,_which_can_miss_the_edges": {"r²SCAN+rVV10": [-5.4, -3.71], "HSE06+D3(BJ)": [-5.54, -3.54]}}, "free_atom": {"moment_muB": {"r²SCAN+rVV10": 6.0, "rev-vdW-DF2": 6.0, "PBEsol": 6.0, "HSE06+D3(BJ)": 6.0}}, "notes_on_the_results": {"doubts": ["The search met a structure in which the atom has gone beneath the surface, or displaced or reacted with its atoms, and which is 0.17 eV lower in r²SCAN+rVV10 and 0.21 eV lower in PBEsol. So any barriers are those of a metastable adatom, and the barrier to that structure, which wasn't calculated, may be lower.", "In r²SCAN+rVV10 and PBEsol a path between sites that is lower than the hop leads down into a rearranged structure, on the corrected potential. It wasn't counted as a hop, so the atom may well sink or react before it hops, and no rates are given.", "At the lowest site the atom lies within the top layers, with six or more of their atoms around it, so it is no ordinary adatom.", "The saddle of the hop in another direction lies beneath the surface."]}, "run_times": ["r²SCAN+rVV10 relaxation of a clean slab (60 atoms): 108 s on 16 vCPUs (AMD EPYC).", "search for sites and paths on the learned potential PET-OMat-S v1.0.0 (61 atoms): 193 s on 8 vCPUs (AMD EPYC).", "r²SCAN+rVV10 single points that steer the search in the DFT code, 24 runs (61 atoms): 14 to 36 s each on one H100.", "search for sites and paths on the learned potential PET-OMat-S v1.0.0, corrected to the DFT points so far, 14 runs (61 atoms): 120 to 2,639 s each on 8 vCPUs (AMD EPYC, Intel Xeon).", "r²SCAN+rVV10 points that settle a minimum, and its search for lower states, in the DFT code, 6 runs (61 atoms): 35 to 75 s each on one H100.", "r²SCAN+rVV10 points that settle a saddle, and its search for lower states, in the DFT code, 9 runs (61 atoms): 35 to 143 s each on one H100.", "search for sites and paths on the learned potential PET-OMat-S v1.0.0, corrected to the DFT points so far (61 atoms): 388 s on 16 vCPUs (Intel Xeon).", "r²SCAN+rVV10 single point of a clean slab, with the search for lower states, in the DFT code (60 atoms): 111 s on 16 vCPUs (AMD EPYC).", "r²SCAN+rVV10 states of a free atom in the DFT code (1 atoms): 31 s on 8 vCPUs (AMD EPYC).", "r²SCAN+rVV10 single point of a clean slab, for its band edges, in the DFT code (60 atoms): 16 s on one H200.", "r²SCAN+rVV10 single points for the adatom's vibrations in the DFT code, 3 runs (61 atoms): 27 to 30 s each on one H100.", "rev-vdW-DF2 relaxation of a clean slab, 2 runs (60 atoms): 60 to 90 s each on 16 vCPUs (AMD EPYC).", "rev-vdW-DF2 single point of a clean slab, with the search for lower states, in the DFT code (60 atoms): 99 s on 16 vCPUs (AMD EPYC).", "rev-vdW-DF2 states of a free atom in the DFT code (1 atoms): 19 s on 8 vCPUs (AMD EPYC).", "rev-vdW-DF2 points that settle a saddle, and its search for lower states, in the DFT code, 3 runs (61 atoms): 32 to 51 s each on one H100.", "rev-vdW-DF2 points that settle a minimum, and its search for lower states, in the DFT code, 2 runs (61 atoms): 50 to 65 s each on one H100.", "PBEsol relaxation of a clean slab, 2 runs (60 atoms): 11 to 75 s each on 16 vCPUs (AMD EPYC).", "PBEsol single point of a clean slab, with the search for lower states, in the DFT code (60 atoms): 97 s on 16 vCPUs (AMD EPYC).", "PBEsol states of a free atom in the DFT code (1 atoms): 10 s on 8 vCPUs (AMD EPYC).", "PBEsol points that settle a saddle, and its search for lower states, in the DFT code, 4 runs (61 atoms): 30 to 60 s each on one H100.", "PBEsol points that settle a minimum, and its search for lower states, in the DFT code, 6 runs (61 atoms): 27 to 50 s each on one H100.", "PBEsol single points that steer the search in the DFT code, 11 runs (61 atoms): 14 to 26 s each on one H100.", "HSE06+D3(BJ) single point of a clean slab, with the search for lower states, in the DFT code (60 atoms): 39 s on one H200.", "HSE06+D3(BJ) states of a free atom in the DFT code (1 atoms): 38 s on 8 vCPUs (AMD EPYC 9755).", "HSE06+D3(BJ) single point of a clean slab, for its band edges, in the DFT code (60 atoms): 11 s on one H200.", "HSE06+D3(BJ) single points, with the search for lower states, in the DFT code (61 atoms): 115 s on one H100."]}